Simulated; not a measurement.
{"title": "The binding of Al–Cl pairs in Cu", "host": {"structure": "face-centred cubic", "space_group": "Fm-3m (225)", "sites_in_the_supercell": 108, "its_shortest_side_Å": 10.7}, "method": "Plane-wave PAW DFT in VASP 6.6.1, at 0 K and with no zero-point energy, in one periodic supercell of the ideal crystal. The learned potential PET-MAD proposed starts, and r²SCAN relaxed them. PBEsol and RPBE are single points on those structures, scaled to each one's own volume, and might themselves prefer others. All three share r²SCAN's corrections for a denser k-mesh and for elastic images. Relaxations were at a fixed lattice, at 420 eV on a 2×2×2 shifted mesh. The pairs' began shaken, and any symmetry that they nearly ended with was then made exact. The guests' values are from final single points at 500 eV, on a 4×4×4 shifted mesh, with Gaussian smearing of 0.2 eV extrapolated to none. The denser mesh is 6×6×6 shifted, with r²SCAN's density held, so VASP warns of its stress and forces, which aren't used. The potential relaxed 16 placings of the pair, and r²SCAN 4 of those: the nearest few, and the potential's lowest. So a lower form, or a bound one further apart, can have been missed. Sites are compared without the correction for images, with a replaced atom going to the bulk. No run with a guest had spin.", "definitions": "A binding energy is the total energy of the two lone guests' cells, less that of the pair's cell and the perfect one, so it's positive where they attract. It's corrected for each cell's elastic energy with its periodic images, by point dipoles in an anisotropic continuum, from r²SCAN's stresses and stiffness in all three methods. Each guest is on the site that r²SCAN found lowest for it alone, of those listed as tried, and may shift in a pair. Only the lowest place of each sort is given, and another, such as a second kind of void, can lie within 0.03 eV. The host lacks only the atoms that the guests replace. No further vacancy, antisite or third guest takes part, and nothing precipitates, though any of those may lie far lower. Spins are collinear, with no spin–orbit coupling. A relaxation volume is that by which the free crystal would swell, and a moment is that in the atom's own sphere. A guest's neighbours are the host's atoms up to 0.35 Å beyond its nearest. A lone guest's offset of under 0.1 Å from its site may only be left from a shaken start.", "lab_check": "Pairs of two substitutional guests narrowly missed one of our marks against measurements. For five first-neighbour pairs of In in Cu and Ag, measured by perturbed angular correlation (tabulated by Baumvol et al., Phys. Rev. B 22, 5115), r²SCAN's mean error is 0.032 eV, or 29% of their mean binding, where the mark was 30%. But its mean error in their differences is 78% of the mean difference, where the mark was 70%. The sign is right in those five, and in five of six others of In in Ag (measured by Sternik and Królas). The sixth, In–Mn, attracts in the lab, while r²SCAN finds next to no binding. No other host, and no non-metal guest, was checked.", "known_errors": "The cell's size is probably the largest error. Going from 108 to 256 atoms moved r²SCAN's binding energy of the closest pair by 0.004 eV (2%) for Al–Al in Cu and 0.005 (10%) for Cu–Cu in Al, but by 0.08 (48%) for Ti–O in Al, whose greatest fell by 0.06 (60%). So one of under about 0.1 eV may be the cell's, even where the methods agree. Relaxing at the coarser settings can leave 0.02 eV, which is 20% of a weak binding of 0.1 eV. In five cases, denser meshes moved r²SCAN's by up to 0.024 eV (at most 14% of a case's largest), and the other two methods', with the shared correction, by up to 0.04 (at most 42%). In two, a higher cutoff with harder datasets moved them by up to 0.008 eV (5%). Those tests moved a lone guest's relaxation volume by up to 1.3 Å³ (20%). A harder search with the same potential, from another seed, found no lower pair in 6 of 6 cases. All these tests were in Al or Cu, but for one of the self-consistent mesh in Mo. Halving the smearing moves a binding energy by 0.005 eV on average (5% of a weak one), and by up to 0.025. No second code has repeated these values.", "host's_volume_per_atom_Å³": {"r²SCAN": 11.39, "PBEsol": 11.31, "RPBE": 12.41}, "lone_guests_in_r²SCAN": {"Al": {"site": "in place of Cu", "neighbours_Å": "12 Cu at 2.54", "off_its_site_Å": 0.0, "Bader_charge": 1.76, "relaxation_volume_Å³": 2.5, "principal_elastic_dipoles_eV": [2.5, 2.5, 2.5]}, "Cl": {"site": "in place of Cu", "other_sites_tried_eV_above_it": {"between the sites": 2.42}, "neighbours_Å": "2 Cu at 2.59, 3 Cu at 2.60, 2 Cu at 2.62, 2 Cu at 2.63, 1 Cu at 2.64, 2 Cu at 2.65", "off_its_site_Å": 0.04, "Bader_charge": -0.61, "relaxation_volume_Å³": 8.8, "principal_elastic_dipoles_eV": [8.9, 9.0, 9.0]}}, "pairs": [{"distance_Å": 2.94, "binding_energy_eV": {"r²SCAN": -0.127, "PBEsol": -0.091, "RPBE": -0.078}, "of_which_the_corrections_eV": {"for_images": 0.014, "to_the_densest_mesh": 0.014}, "r²SCAN": {"their_sites'_distance_Å": 2.53, "shared_neighbours": 0, "change_in_relaxation_volume_Å³": 0.8, "host's_largest_move_Å": 0.15, "Al": {"neighbours_Å": "1 Cu at 2.49, 4 Cu at 2.51, 1 Cu at 2.53, 1 Cu at 2.54, 2 Cu at 2.61, 2 Cu at 2.62", "off_its_site_Å": 0.1, "Bader_charge": 1.64}, "Cl": {"neighbours_Å": "1 Cu at 2.36, 2 Cu at 2.47, 2 Cu at 2.51, 1 Cu at 2.60, 1 Cu at 2.68", "off_its_site_Å": 0.32, "Bader_charge": -0.63}}}, {"distance_Å": 3.77, "binding_energy_eV": {"r²SCAN": 0.005, "PBEsol": -0.003, "RPBE": 0.024}, "of_which_the_corrections_eV": {"for_images": 0.009, "to_the_densest_mesh": 0.006}, "r²SCAN": {"their_sites'_distance_Å": 3.57, "shared_neighbours": 4, "change_in_relaxation_volume_Å³": 0.3, "host's_largest_move_Å": 0.11, "Al": {"neighbours_Å": "4 Cu at 2.54, 8 Cu at 2.55", "off_its_site_Å": 0.01, "Bader_charge": 1.73}, "Cl": {"neighbours_Å": "4 Cu at 2.51, 4 Cu at 2.63, 4 Cu at 2.74", "off_its_site_Å": 0.18, "Bader_charge": -0.61}}}, {"distance_Å": 4.46, "binding_energy_eV": {"r²SCAN": -0.02, "PBEsol": -0.015, "RPBE": -0.001}, "of_which_the_corrections_eV": {"for_images": 0.009, "to_the_densest_mesh": 0.005}, "r²SCAN": {"their_sites'_distance_Å": 4.37, "shared_neighbours": 2, "change_in_relaxation_volume_Å³": 0.0, "host's_largest_move_Å": 0.1, "Al": {"neighbours_Å": "2 Cu at 2.52, 3 Cu at 2.53, 4 Cu at 2.54, 3 Cu at 2.56", "off_its_site_Å": 0.02, "Bader_charge": 1.77}, "Cl": {"neighbours_Å": "1 Cu at 2.56, 2 Cu at 2.57, 4 Cu at 2.62, 2 Cu at 2.63, 2 Cu at 2.66, 1 Cu at 2.67", "off_its_site_Å": 0.07, "Bader_charge": -0.61}}}, {"distance_Å": 5.1, "binding_energy_eV": {"r²SCAN": 0.009, "PBEsol": 0.013, "RPBE": 0.021}, "of_which_the_corrections_eV": {"for_images": 0.01, "to_the_densest_mesh": 0.006}, "r²SCAN": {"their_sites'_distance_Å": 5.05, "shared_neighbours": 1, "change_in_relaxation_volume_Å³": -0.1, "host's_largest_move_Å": 0.09, "Al": {"neighbours_Å": "1 Cu at 2.49, 1 Cu at 2.51, 4 Cu at 2.53, 2 Cu at 2.54, 4 Cu at 2.56", "off_its_site_Å": 0.04, "Bader_charge": 1.78}, "Cl": {"neighbours_Å": "1 Cu at 2.60, 5 Cu at 2.61, 2 Cu at 2.62, 4 Cu at 2.63", "off_its_site_Å": 0.01, "Bader_charge": -0.61}}}], "greatest_binding_energy_of_these_eV": {"r²SCAN": 0.009, "PBEsol": 0.013, "RPBE": 0.024}, "the_methods'_agreement": {"the_closest_form": "repels in r²SCAN, PBEsol and RPBE", "each_method's_lowest_form": "is within 0.02 eV of no binding in r²SCAN and PBEsol; attracts in RPBE", "methods_that_prefer_another_form_than_r²SCAN's_by_over_0.02_eV": "none"}, "atoms_near_r²SCAN's_lowest_pair_Å": "Al 0.00 0.00 0.00; Cl 3.61 -3.61 0.00; Cu 1.76 -1.76 0.00; Cu -1.77 1.77 0.00; Cu -1.77 -0.02 1.81; Cu 0.02 1.77 1.81; Cu -1.77 -0.02 -1.81; Cu 0.02 1.77 -1.81; Cu 1.81 1.77 0.00; Cu -1.77 -1.81 0.00; Cu 1.81 -0.01 1.80; Cu 1.81 -0.01 -1.80; Cu 0.01 -1.81 1.80; Cu 0.01 -1.81 -1.80; Cu 5.45 -5.45 0.00; Cu 3.60 -5.45 1.85; Cu 5.45 -3.60 1.85; Cu 3.60 -5.45 -1.85; Cu 5.45 -3.60 -1.85; Cu 1.75 -5.45 0.00; Cu 5.45 -1.75 0.00; Cu 1.75 -3.60 1.86; Cu 1.75 -3.60 -1.86; Cu 3.60 -1.75 1.86; Cu 3.60 -1.75 -1.86", "run_times": ["a reference's energy against its size, by r²SCAN in VASP (1 atoms): 138 s on 32 vCPUs (AMD EPYC).", "a reference's energy against its size, by PBEsol in VASP (1 atoms): 50 s on 32 vCPUs (AMD EPYC).", "a reference's energy against its size, by RPBE in VASP (1 atoms): 55 s on 32 vCPUs (AMD EPYC).", "a relaxation by r²SCAN at the quick settings, in VASP, 11 runs (108 to 109 atoms): 539 to 4,954 s each on 32 vCPUs (AMD EPYC, Intel Xeon).", "the strained host, for its stiffness, by r²SCAN in VASP, 6 runs (1 atoms): 391 to 592 s each on 32 vCPUs (AMD EPYC).", "tests of the perfect cell for a distortion and a moment, by r²SCAN in VASP (108 atoms): 4,659 s on 32 vCPUs (AMD EPYC).", "a single point by r²SCAN at the final settings, and on a denser mesh with its density held, in VASP, 9 runs (108 to 109 atoms): 1,331 to 10,173 s each on 32 vCPUs (AMD EPYC, Intel Xeon).", "a search with the learned potential PET-MAD, 5 runs: 39 to 217 s each on 8 vCPUs (AMD EPYC, Intel Xeon).", "a single point by PBEsol at the final settings, in VASP, 7 runs (108 atoms): 366 to 2,242 s each on 32 vCPUs (AMD EPYC, Intel Xeon).", "a single point by RPBE at the final settings, in VASP, 7 runs (108 atoms): 449 to 2,670 s each on 32 vCPUs (AMD EPYC, Intel Xeon)."]}